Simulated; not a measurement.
{"property": "migration barrier of a dopant or an impurity", "host": "Al", "host_structure": "fcc", "guest": "Nb", "defect": "Nb on a site of Al, paired with a vacancy of Al", "definition": "The highest point of the lowest path that was found on which the guest can travel without end in at least one direction, counted from the defect's lowest form (a form is a relaxed local minimum). As for diffusion in equilibrium, the path needn't pass through that form, though a guest that starts there has to get out of it first. Only paths on which the vacancy stays within 4.0 Å of the guest's site count, so the path has any way that the vacancy needs round the guest as well as their exchange. It leaves out the energy to form the vacancy.", "method": "Plane-wave PAW DFT in our DFT code, on the host's r²SCAN lattice, with the supercell fixed and all atoms free. Forms were relaxed from many starts and joined by climbing-image elastic bands, in r²SCAN at 420 eV, in 108 sites with 3×3×3 k-points. In all it took 7 relaxations and 7 bands in r²SCAN. r²SCAN's barrier is from single points on the deciding structures, at 520 eV with 6×6×6 k-points. It has no spin polarisation. There is no zero-point, thermal, spin–orbit or added dispersion term.", "known_errors": "r²SCAN missed 10 measured activation energies of solutes in Cu and Al by 0.23 eV on average (at worst 0.56 too low). No other host was checked. The search can miss a lower form or path. A second one, with other random starts and twice the effort, moved 3 of 97 barriers by over 0.1 eV. VASP, on the same structures, came within 0.02 eV of 18 r²SCAN barriers of closed-shell defects in hosts with a gap, on average, and 0.11 at worst.", "migration_barrier_eV": {"r2SCAN": 2.08}, "r2SCAN_barrier_is_for_travel": "in all three dimensions", "highest_hop_in_which_the_guest_moves": {"top_over_the_lowest_form_eV": {"r2SCAN": 2.08}, "top_over_its_own_lower_end_in_r2SCAN_as_relaxed_eV": 1.74}, "diffusion_by_thermal_vacancies": {"about": "The activation energy is the formation energy, less the binding (positive if they attract), plus the migration barrier, all in r²SCAN.", "r2SCAN_vacancy_formation_eV": 0.79, "r2SCAN_binding_of_the_lowest_pair_eV": 0.15, "r2SCAN_activation_energy_eV": 2.72}, "directions": {"about": "These are r²SCAN's as relaxed, and those by extent count from form A. Directions and planes are in the conventional cell, and stand for their equivalents, which together may span more dimensions than one path does. All but the lowest had a lighter search, and so are upper bounds.", "r2SCAN_barriers_by_extent_of_travel_eV": {"in all three dimensions": 2.15}}, "path": {"about": "Structures and energies here are r²SCAN's as relaxed, before the final single points, and energies count from form A. A letter stands for all of a form's copies by symmetry, and a hop may be taken either way. Up to five of the lowest forms are listed, with those on the path. Other atoms than those named may lie well off their sites.", "forms": {"A": {"r2SCAN_energy_eV": 0.0, "is": "Nb on a site of Al, with a site of Al empty 4.0 Å from its own. Nearest to the guest are 12 Al at 2.79 to 2.82 Å."}, "B": {"r2SCAN_energy_eV": 0.41, "is": "Nb on a site of Al, with a site of Al empty 2.8 Å from its own. Nearest to the guest are 11 Al at 2.77 to 2.80 Å."}}, "hops": [{"hop": 1, "between": ["B", "A"], "largest_moves": "Al by 2.7 Å", "r2SCAN_energies_along_it_eV": [0.41, 0.54, 0.82, 0.94, 0.85, 0.51, 0.12, 0.0]}, {"hop": 2, "between": ["B", "B"], "largest_moves": "Nb by 2.9 Å", "r2SCAN_energies_along_it_eV": [0.41, 0.65, 1.49, 2.15, 1.83, 1.11, 0.55, 0.41], "is_the_highest": true}], "a_sequence_of_hops_that_repeats": [1, 2, 1], "at_the_highest_saddle": "Nearest to the guest are 4 Al at 2.63 Å and 4 Al at 2.99 Å."}, "r2SCAN_as_relaxed_by_sites_in_the_supercell_eV": {"108": 2.15}, "structures": {"about": "The cells are the host's r²SCAN ones. The atoms are those within 4.5 Å of the guest, in Å from it, as r²SCAN relaxed them. The saddle needn't lie beside the lowest form.", "space_group": "Fm-3m (225)", "conventional_cell_ang": [[3.992, 0.0, 0.0], [0.0, 3.992, 0.0], [0.0, 0.0, 3.992]], "supercell_ang": [[0.0, 0.0, 11.975], [11.975, 0.0, 0.0], [0.0, 11.975, 0.0]], "lowest_form": ["Nb 0.00 0.00 0.00", "Al -1.98 -1.97 0.00", "Al -1.98 0.00 1.97", "Al -1.98 0.00 -1.97", "Al -1.98 1.97 0.00", "Al 0.03 -1.98 1.99", "Al 0.03 -1.98 -1.99", "Al 0.03 1.99 1.98", "Al 0.03 1.99 -1.98", "Al 2.01 -1.98 0.00", "Al 2.01 0.00 1.98", "Al 2.01 0.00 -1.98", "Al 2.01 1.98 0.00", "Al 0.02 -4.00 0.00", "Al 0.02 0.00 4.00", "Al 0.02 0.00 -4.00", "Al 0.02 4.00 0.00", "Al 4.05 0.00 0.00"], "highest_saddle": ["Nb 0.00 0.00 0.00", "Al -1.02 1.02 -2.20", "Al -1.02 1.02 2.20", "Al 1.02 -1.02 2.20", "Al 1.02 -1.02 -2.20", "Al -0.92 2.85 0.00", "Al -2.85 0.92 0.00", "Al 2.85 -0.92 0.00", "Al 0.92 -2.85 0.00", "Al 1.00 2.92 -1.97", "Al 1.00 2.92 1.97", "Al -2.92 -1.00 -1.97", "Al -2.92 -1.00 1.97", "Al 2.93 1.00 1.97", "Al 2.93 1.00 -1.97", "Al -1.00 -2.93 1.97", "Al -1.00 -2.93 -1.97", "Al 2.98 2.97 0.00", "Al -2.98 -2.98 0.00", "Al 1.02 1.02 -4.07", "Al 1.02 1.02 4.07", "Al -1.02 -1.02 -4.07", "Al -1.02 -1.02 4.07"]}, "warnings_in_any_run_including_those_set_aside": {"cutoff_below_recommended": "The cutoff of 420 eV is below the recommended 500 eV."}, "run_times": ["a stretch of the search, which is many r²SCAN relaxations and elastic bands, in our DFT code (107 atoms): 3,622 s on 16 vCPUs (AMD EPYC).", "r²SCAN single point, at the higher cutoff and on the finer mesh, in our DFT code, 2 runs (107 atoms): 341 to 398 s each on 16 vCPUs (AMD EPYC).", "r²SCAN relaxation and single point of a cell without the pair, in our DFT code, 3 runs (107 to 108 atoms): 501 to 530 s each on 16 vCPUs (AMD EPYC)."]}